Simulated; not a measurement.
{"formula": "CaIr2Si", "space_group": "I4_1/amd", "property": "magnetic ground state among collinear orders", "method": {"name": "r²SCAN", "program": "dft", "known_error": "On metals with no moment on V to Ni or in an f shell in our tests, it told rightly whether a magnet has a net moment or is an antiferromagnet in 4 of 7, gave moments to 7 of 18 that have no magnetic order, and made weak magnets' moments several times too large. Its competing phases and elements may have used any of our builds. Put on one zero, their energies agreed within 0.13 meV per atom in nine of ten, but about one magnetic run in fifty ended in another state."}, "notes": ["The moments are spins alone, and a site's is that within a sphere whose radius is about 0.4 of its atom's shortest bond.", "A label such as Ir3 counts that element's sites, in the structure's order.", "The values with spin–orbit coupling rest on a further run, with no atom moved and the spins started along c. All the others leave it out."], "caution": "Some of these results are doubtful; see the notes after them.", "values": {"magnetic_order": "ferrimagnetic", "kind_of_order_is_decided_in_this_method": false, "net_moment_μB_per_formula_unit": 0.1, "magnetisation_T": 0.016, "site_moments_μB": {"Ir3": [0.2, -0.22]}, "spin_polarisation_at_fermi_level_percent": -6, "with_spin_orbit": {"sizes_of_spin_moments_μB": {"Ir": {"from": 0.0, "to": 0.18}}, "net_spin_moment_μB_per_formula_unit": 0.1}, "without_it_on_the_same_k_points": {"sizes_of_spin_moments_μB": {"Ir": {"from": 0.0, "to": 0.21}}, "net_spin_moment_μB_per_formula_unit": 0.11}, "list_of_orders": [{"order": "the ground state's order (spins opposed in 1/4 of the Ir3–Ir3 pairs at 4.16 Å and half at 7.71 Å)", "energy_meV_per_magnetic_atom": -1.5}, {"order": "spins opposed in none of the Ir3–Ir3 pairs at 4.16 Å and all at 7.71 Å", "energy_meV_per_magnetic_atom": -0.5}, {"order": "parallel spins", "energy_meV_per_magnetic_atom": 0}, {"order": "no moments", "energy_meV_per_magnetic_atom": 6.7}]}, "structure": {"origin_choice": 2, "cell": {"a": 4.161, "c": 33.366}, "sites": [["Ca", "8e", 0, 0.25, 0.0492], ["Ir", "4a", 0, 0.75, 0.125], ["Ir", "4b", 0, 0.25, 0.375], ["Ir", "8e", 0, 0.25, 0.2318], ["Si", "8e", 0, 0.25, 0.1615]], "relaxed_in": "r²SCAN", "starting_structure": "a calculated one, made by putting other elements into a structure from the Materials Project or the Crystallography Open Database and relaxing it with the learned potential PET-OMat"}, "ground_state": {"method": "r²SCAN", "program": "dft", "energy_above_hull_meV_per_atom": 12}, "notes_on_the_results": {"notes": ["By their coarse meshes of k-points, the list's energies can be several meV off.", "The polarisation is averaged over about 0.1 eV, and is negative since it favours the minority spin.", "The magnetic order is undecided, since the lowest states are too close to rank with confidence. The values are for one of them. Spins are parallel out to 2.41 Å, and opposed in 1/4 of the Ir3–Ir3 pairs at 4.16 Å and in half at 4.81 Å. DFT often gives a metal weak moments that the real one lacks, so this one's may not be real.", "This is the lowest state found from nine collinear starts. The list's distances and energies, per magnetic atom, are from rougher runs with fewer k-points, on the structure relaxed from parallel spins. With the full k-points, and relaxed only where that promised a gain, this state lies 1.4 meV per magnetic atom below parallel spins. Relaxing this order promised next to no gain, so its structure is the one to which the parallel start relaxed. The atoms that count as magnetic here are half of the Ir."]}}